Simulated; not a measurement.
{"formula": "Ca5Bi2As", "space_group": "Pnma", "property": "electric field gradients and quadrupole couplings", "method": {"name": "r²SCAN+rVV10", "program": "dft", "known_error": "In our tests on 74 crystals, none a known magnet or with a U, 83 quadrupole couplings lay typically 10% from the measured ones, but small ones can be far off, and in four salts with nearly degenerate d orbitals Fe's Mössbauer splittings were mostly 1.6 to 3 times too large."}, "notes": ["The gradients are for atoms at rest. Vzz is the tensor's principal value of largest size. A coupling is the size of eQVzz/h, for the isotope's tabulated quadrupole moment Q (Stone, IAEA, INDC(NDS)-0833, 2021, and for Bi arXiv:2503.19488). A site's number counts its element's sites in the structure's order. The gradients are calculated with harder PAW data than usual, which can change the gradients at elements other than Bi by about a tenth.", "Spin–orbit coupling is left out, which can move the gradients at and beside Bi. In our tests it moved some heavy elements' by next to nothing, and Bi's in Bi₂Se₃ by over half.", "The gradients are those of the magnetic state, whose order, uneven filling of the orbitals or slight distortion can give a site a gradient or an asymmetry that the structure's symmetry forbids. Where it makes a site's atoms differ, the largest is given. An NQR line leaves out the hyperfine field of that order, which would split it.", "The remaining notes are on the crystal's structure and ground state.", "Without spin–orbit coupling, the gap in r²SCAN+rVV10 of a compound of Pb, Bi or Po can be far wider than the real one, as it is in PbTe and Bi₂Te₃.", "r²SCAN+rVV10 can choose the wrong magnetic order, or give one to a crystal that really has none."], "caution": "Some of these results are doubtful; see the notes after them.", "values": {"sites": {"Ca1": {"Vzz_1e21_V_per_m2": 0.6, "asymmetry": 0.46, "isotope": "43Ca", "quadrupole_coupling_size_MHz": 0.595, "highest_NQR_line_MHz": 0.125}, "Ca2": {"Vzz_1e21_V_per_m2": 1.07, "asymmetry": 0.4, "isotope": "43Ca", "quadrupole_coupling_size_MHz": 1.06, "highest_NQR_line_MHz": 0.223}, "Ca3": {"Vzz_1e21_V_per_m2": -1.02, "asymmetry": 0.21, "isotope": "43Ca", "quadrupole_coupling_size_MHz": 1.0, "highest_NQR_line_MHz": 0.214}, "Ca4": {"Vzz_1e21_V_per_m2": -1.68, "asymmetry": 0.79, "isotope": "43Ca", "quadrupole_coupling_size_MHz": 1.66, "highest_NQR_line_MHz": 0.331}, "Bi": {"Vzz_1e21_V_per_m2": 8.46, "asymmetry": 0.88, "Vzz_axis": "at 88° to its shortest bond (to Ca)", "isotope": "209Bi", "quadrupole_coupling_size_MHz": 86.3, "highest_NQR_line_MHz": 13.4}, "As": {"Vzz_1e21_V_per_m2": 5.34, "asymmetry": 0.13, "isotope": "75As", "quadrupole_coupling_size_MHz": 40.2, "highest_NQR_line_MHz": 20.1}}}, "structure": {"cell": {"a": 12.483, "b": 9.382, "c": 8.201}, "sites": [["Ca", "4c", 0.0032, 0.25, 0.0443], ["Ca", "4c", 0.2157, 0.25, 0.3339], ["Ca", "4c", 0.2947, 0.25, 0.8648], ["Ca", "8d", 0.0704, 0.0397, 0.6859], ["Bi", "8d", 0.1714, 0.5124, 0.07], ["As", "4c", 0.4845, 0.25, 0.0755]], "relaxed_in": "r²SCAN+rVV10", "starting_structure": "a guess, made by putting other elements into another crystal's structure, and relaxing or resizing it with learned potentials"}, "ground_state": {"method": "r²SCAN+rVV10", "program": "dft", "energy_above_hull_meV_per_atom": 0, "magnetic_order": "ferromagnetic", "kind_of_order_is_decided_in_this_method": false}, "notes_on_the_results": {"notes": ["By Löwdin's projections, Bi's p orbital along the axis of Vzz holds 1.40 electrons, and the two across it 1.41 each on average. These counts move charge from anions to cations, so they compare only between sites with like neighbours, and to about 0.03 electron. In our tests an imbalance of under 0.2 electron followed the gradient poorly.", "Where the asymmetry is near 1, Vzz's sign and axis say little.", "The remaining notes are on the crystal's structure and ground state.", "The magnetic order is undecided, since a rougher run with opposed spins, which are slight within the atomic spheres, ended near or below parallel spins and wasn't followed up.", "The ground state's band edges weren't searched for again with spin–orbit coupling, so its gap with that may be too wide."]}, "run_times": {"this_property": ["r²SCAN+rVV10 single point with electric field gradients (32 atoms, 54 k-points, spin-polarised, 800 eV cutoff): 6.9 min on 16 vCPUs (Intel Xeon).", "r²SCAN+rVV10 single point (32 atoms, 54 k-points, spin-polarised): 3.5 min on 16 vCPUs (Intel Xeon).", "Together these used 2.8 vCPU-hours."]}}